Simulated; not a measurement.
{"title": "As(CH₃)₃(g) → As(CH₃)₂* + CH₃*, at the two atoms of one dimer (bare As and bare As) on GaAs(001)-c(4×4)β", "sort": "dissociative adsorption", "process": "epitaxy on GaAs from the vapour, or its doping, pretreatment or contamination", "equation": "As(CH₃)₃(g) → As(CH₃)₂* + CH₃*", "surface": "GaAs(001)-c(4×4)β: blocks of three As dimers on a whole layer of As. It is clean. The site is the two atoms of one dimer (As and As), which are bare. That dimer is the middle one of its block. In the equation, * marks a group on the surface.", "molecules": ["trimethylarsine"], "series": [{"series": "dissociative adsorption, as the reaction changes (crystal: GaAs; face: (001)-c(4×4)β; cover of the other sites: none; at the two atoms of one dimer (bare As and bare As))", "what_changes": "the reaction", "here": "As(CH₃)₃(g) → As(CH₃)₂* + CH₃*"}, {"series": "dissociative adsorption, as the face changes (reaction: As(CH₃)₃(g) → As(CH₃)₂* + CH₃*; crystal: GaAs; cover of the other sites: none)", "what_changes": "the face", "here": "(001)-c(4×4)β, at the two atoms of one dimer (bare As and bare As)"}], "method": {"slab": "The slab has 8 atomic layers, and was built at the bulk's r²SCAN+rVV10 lattice constants. Its lowest two layers are held, as is the underside's ending of H on three dangling bonds in four. The top's reconstruction and cover were chosen, and weren't tested against others. For this record DFT relaxed all but the 28 held atoms of the slab's 74 (Ga₂₄As₃₈H₁₂), in a periodic cell of 11.30 by 11.30 Å at 90° (1.28 nm²) that is 30 Å high.", "dft": "Plane-wave PAW DFT in our DFT code, with a cutoff of 510 eV (around which the plane waves fade out), a 2×2 mesh of k-points shifted from Γ by 0.5 and 0.5 of a step, Gaussian smearing of 0.02 eV and a dipole correction. Each gas is one molecule in a box, at the same cutoff. Structures were converged on r²SCAN+rVV10's own forces, to 0.03 eV/Å unless a doubt says otherwise, by our optimiser, in which a learned potential only chooses the next point. Each energy is then a single point with a search for lower electronic states, magnetic ones included. The values in HSE06-D3(BJ), rev-vdW-DF2 and RPBE are such single points on r²SCAN+rVV10's structures, and not those methods' own minima or saddles. RPBE has no dispersion term, so can put a state that dispersion binds, as it does a large adsorbed molecule, far too high.", "search": "Paths were searched with the potential PET-MAD (PET-MAD-S 1.6, learned from r²SCAN without spin), with D3(BJ) added. From 2 choices of reacting atoms it relaxed 110 poses with the bonds half made, tried to climb from 20 of them to saddles, and drove the bonds from 26 other starts, and found 11 paths, repeats included. One of the lowest paths was then tried in DFT. Each saddle has a negative curvature in DFT, and was followed down on both sides. A lower path, or another reaction altogether, may exist. Any barrier between the gas and the path's start wasn't searched for in DFT.", "zero_point_terms": "They are harmonic, from the vibrations of 19 atoms at and around the reacting bonds, with all the others held. Each is for r²SCAN+rVV10's own states, and needn't suit a method whose value is between others.", "warnings": "The optimiser's points go through the program's interface for dynamics, which can warn of a trajectory's energy whenever the search jumps to an unrelated structure. A real change of electronic state at a given structure shows against its single point, and is then listed as a doubt."}, "known_errors": ["This sort of step missed our check against measurements. Against 3 measured activation energies of hydrides' and HCl's sticking on Si(001) and Ge(001), with zero-point terms added and the lowest of our mechanisms for each, r²SCAN+rVV10 was off by 0.33 eV on average (98% of their mean size), and too low in each. On the same structures the error was 0.26 eV (77%) in HSE06-D3(BJ), 0.21 eV (62%) in rev-vdW-DF2, 0.19 eV (57%) in RPBE. An apparent activation energy of sticking is only a rough measure of the saddle's energy from the gas.", "In 94 random steps of this kind, a second search with two to four times the tries found a path more than 0.1 eV lower, or one with no barrier, in 6, where barriers averaged 1.0 eV. Six slower ones hadn't ended, and neither search can find a mechanism that wasn't among its routes.", "On our structures, mostly of non-metals, VASP's single points repeated 133 of r²SCAN+rVV10's barriers to 0.008 eV on average (1% of their mean size), and 159 reaction energies to 0.012 eV (1%). A finer k-mesh moved such values by under 0.01 eV on average (under 1%), and by 0.17 eV at most.", "Energies are electronic ones, extrapolated to no smearing, with no zero-point, thermal or entropy terms and no spin–orbit coupling. They hold for this slab and coverage, and the slab's size wasn't varied for this case."], "doubts": ["Some of these results are doubtful; see the notes after them."], "reacting_bonds": {"site_and_mechanism": "As(CH₃)₂ goes to a surface As atom and CH₃ to the other", "bonds_to_form": ["As75–As6", "C76–As4"], "bonds_to_break": ["As75–C76"], "bonds_free_to_break_or_stay": ["As4–As6"]}, "outcome": "One saddle was found on the path. After that the atoms had to be dragged into the product's bonding, and fell out of it when they were let go, so the path's end is no minimum.", "values": [{"quantity": "barrier, for a part of the step", "definition": "The energy of the saddle less that of the adsorbed complex. The path itself starts 0.04 eV above the latter, and no barrier between those two was calculated.", "eV": {"r²SCAN+rVV10": 2.63, "HSE06-D3(BJ)": 2.84, "rev-vdW-DF2": 2.72, "RPBE": 2.56}, "agreement": "The slab's 3 methods with dispersion span 0.21 eV, or 8% of r²SCAN+rVV10's value.", "zero_point_term_to_add_eV": {"r²SCAN+rVV10": -0.18}}, {"quantity": "saddle's energy from the gas, for a part of the step", "definition": "The energy of the saddle less that of the reactants apart. It's negative where the saddle lies below the gas's level.", "eV": {"r²SCAN+rVV10": 2.07, "HSE06-D3(BJ)": 2.04, "rev-vdW-DF2": 2.22, "RPBE": 2.83}, "agreement": "The slab's 3 methods with dispersion agree on the sign, and span 0.18 eV, or 9% of r²SCAN+rVV10's value. RPBE, without dispersion, has the same sign as r²SCAN+rVV10.", "zero_point_term_to_add_eV": {"r²SCAN+rVV10": -0.16}}, {"quantity": "adsorption energy", "definition": "The energy of the adsorbed complex less that of the reactants apart. It's negative where the gas binds, before it reacts. Only places near the reacting sites were searched.", "eV": {"r²SCAN+rVV10": -0.56, "HSE06-D3(BJ)": -0.8, "rev-vdW-DF2": -0.5, "RPBE": 0.27}, "agreement": "The slab's 3 methods with dispersion agree on the sign, and span 0.30 eV, or 54% of r²SCAN+rVV10's value. RPBE, without dispersion, has the opposite sign to r²SCAN+rVV10.", "zero_point_term_to_add_eV": {"r²SCAN+rVV10": 0.03}}, {"quantity": "reaction energy to the lowest product found", "definition": "The same equation's energy, to the lowest product of a separate search over sites and conformers, which a learned potential proposed and DFT relaxed. No path to that product was calculated. This case's series take this value. Its route or site, before it relaxed: As(CH₃)₂ goes to a surface As atom and CH₃ to the other. In it As4 is bonded to C76, As10 and As11; As6 is bonded to As75, As14 and As12; As75 is bonded to C80, C84 and As6; C76 is bonded to H77, H78, H79 and As4.", "eV": {"r²SCAN+rVV10": -0.65, "HSE06-D3(BJ)": -0.98, "rev-vdW-DF2": -0.49, "RPBE": 0.5}, "agreement": "The slab's 3 methods with dispersion agree on the sign, and span 0.49 eV, or 75% of r²SCAN+rVV10's value. RPBE, without dispersion, has the opposite sign to r²SCAN+rVV10."}], "notes": ["Where two minima follow each other on the path, the saddle between them wasn't located. They can differ in conformation or in bonding.", "The first search's path had its top at +2.07 eV from the reactants apart in r²SCAN+rVV10, and a saddle at which none of the step's bonds was clearly changing. So the search was repeated from another seed. That gave no path, so this record gives the first.", "No rate is given, since the barrier or the vibrations that were calculated don't support one."], "states": {"about": "All of these are r²SCAN+rVV10's, unless a key names another method. An atom's number is its place in the cell, and a bonded neighbour is any atom within about 1.3 times the sum of the covalent radii, which at a saddle can be a mere contact. Energies count from the surface before the step, with any arriving gas far away. An imaginary wavenumber is from DFT's curvature along a direction that the optimiser's model gave, so its size is a lower limit. Bader's charges are left out where their basins were doubtful, and on a slab with covalent bonds between like atoms, where their signs can mislead. Löwdin's are on another scale, and are too positive by the electrons that their orbitals miss, as their mean shows. Atoms' moments are Hirshfeld's. A slab's gap and edges are those of the whole thin slab at its k-points, surface states and underside included, so they aren't the material's own. Those points omit Γ, so they can overstate even the slab's gap, and serve only to compare states. Where a molecule has no bound empty level, its LUMO is a state of its box. The dipole is the whole cell's, and is positive where its positive end is on top.", "in_order": [{"state": "the surface before the step", "is": "a minimum", "lengths_Å": {"As4–As6": 2.57}, "bonded_neighbours_Å": {"As4": "As10 2.50, As11 2.50, As6 2.57", "As6": "As12 2.50, As14 2.50, As4 2.57"}, "loewdin_charges_e": {"As4": 0.08, "As6": 0.08, "mean of all atoms": 0.03}, "gap_eV": {"r²SCAN+rVV10": 1.23, "HSE06-D3(BJ)": 1.66}, "band_edges_from_the_vacuum_eV": {"r²SCAN+rVV10": {"highest_filled": -5.29, "lowest_empty": -4.06}, "HSE06-D3(BJ)": {"highest_filled": -5.5, "lowest_empty": -3.84}}, "dipole_e_Å": -0.42}, {"state": "the arriving gas", "is": "a molecule of AsC₃H₉", "lengths_Å": {"As75–C76": 1.97}, "bonded_neighbours_Å": {"As75": "C76 1.97, C80 1.97, C84 1.97", "C76": "H77 1.09, H79 1.09, H78 1.09, As75 1.97"}, "loewdin_charges_e": {"As75": 0.57, "C76": -0.65, "mean of all atoms": 0.03}, "homo_lumo_gap_eV": {"r²SCAN+rVV10": 5.57, "HSE06-D3(BJ)": 5.7}}, {"state": "the adsorbed complex", "is": "a minimum off the path, the lowest that was found with the gas whole, which may lie at another site", "energy_eV": -0.56, "lengths_Å": {"As75–C76": 1.97, "As75–As6": 3.31, "As75–As8": 3.79}, "bonded_neighbours_Å": {"As6": "As14 2.50, As12 2.50, As4 2.59", "As8": "Ga16 2.45, Ga17 2.45, As2 2.47", "As75": "C76 1.97, C84 1.97, C80 1.97", "C76": "H78 1.09, H77 1.09, H79 1.09, As75 1.97"}, "loewdin_charges_e": {"As6": 0.09, "As8": -0.08, "As75": 0.59, "C76": -0.64, "mean of all atoms": 0.03}, "gap_eV": {"r²SCAN+rVV10": 1.22, "HSE06-D3(BJ)": 1.66}, "dipole_e_Å": -0.2}, {"state": "the path's start", "is": "a minimum", "energy_eV": -0.52, "lengths_Å": {"As75–As6": 3.59, "C76–As4": 3.83, "As75–C76": 1.96, "As4–As6": 2.56}}, {"state": "the saddle", "is": "a saddle", "energy_eV": 2.07, "lengths_Å": {"As75–As6": 3.4, "C76–As4": 3.15, "As75–C76": 3.53, "As4–As6": 2.59}, "angles_deg": {"C76–As75–As6": 103, "As4–As6–As75": 60, "As75–C76–As4": 54, "As6–As4–C76": 143}, "imaginary_wavenumber_per_cm": 69, "bonded_neighbours_Å": {"As4": "As11 2.51, As10 2.56, As6 2.59", "As6": "As12 2.49, As14 2.50, As4 2.59", "As75": "C80 1.97, C84 1.97", "C76": "H77 1.08, H78 1.08, H79 1.08"}, "loewdin_charges_e": {"As4": 0.11, "As6": 0.06, "As75": 0.41, "C76": -0.47, "mean of all atoms": 0.03}, "moments_muB": {"cell": 0.0, "C76": 0.7, "As75": -0.63}, "gap_eV": {"r²SCAN+rVV10": 1.03, "HSE06-D3(BJ)": 1.48}, "dipole_e_Å": 0.07}, {"state": "intermediate 1", "is": "a minimum", "energy_eV": 0.59, "lengths_Å": {"As75–As6": 3.32, "C76–As4": 1.97, "As75–C76": 3.39, "As4–As6": 3.26}, "other_bonds_since_the_reactants": "As4–As75 formed"}, {"state": "the path's end", "is": "no minimum, but the point to which the atoms were dragged", "energy_eV": 0.7, "lengths_Å": {"As75–As6": 2.95, "C76–As4": 1.96, "As75–C76": 3.41, "As4–As6": 3.19}, "other_bonds_since_the_reactants": "As4–As75 formed"}]}, "structures": {"about": "Positions in Å of the reacting groups and the atoms that hold them, with the vacuum along +z. The slab is periodic in its plane, so two bonded atoms may be printed a cell apart. The minima and saddles are r²SCAN+rVV10's.", "the path's start": "As4 6.22 6.19 16.75; As6 8.03 8.01 16.75; As10 7.17 4.41 15.25; As11 4.41 7.17 15.33; As12 9.80 7.06 15.27; As14 7.06 9.81 15.30; As75 5.49 8.03 19.30; C76 4.13 6.76 19.90; H77 4.10 6.73 20.99; H78 3.16 7.06 19.51; H79 4.38 5.77 19.52; C80 4.96 9.56 20.41; H81 5.73 10.33 20.35; H82 4.03 9.97 20.02; H83 4.83 9.25 21.44; C84 6.99 7.39 20.40; H85 7.80 8.11 20.35; H86 6.67 7.25 21.43; H87 7.34 6.44 19.99", "the saddle": "As4 6.21 6.23 16.79; As6 8.06 8.04 16.74; As10 7.17 4.40 15.28; As11 4.41 7.18 15.33; As12 9.81 7.06 15.26; As14 7.06 9.83 15.31; As75 5.72 8.05 19.20; C76 3.79 5.18 18.50; H77 4.32 5.03 19.43; H78 3.10 6.00 18.40; H79 3.80 4.39 17.76; C80 4.23 8.11 20.47; H81 4.59 8.53 21.41; H82 3.44 8.74 20.07; H83 3.84 7.11 20.65; C84 6.90 6.90 20.28; H85 7.17 7.43 21.19; H86 6.38 5.97 20.55; H87 7.80 6.66 19.72"}, "notes_on_the_results": {"doubts": ["At the saddle none of the step's own bonds is clearly forming or breaking: each is either well beyond a bond's length or little changed by the unstable mode, in which As75 moves most. So it's either a very loose saddle or that of another motion on the way, such as a group's turning. Values that rest on it are this path's, and a better path may lie lower."]}, "run_times": ["relaxations with the learned potential PET-MAD and D3(BJ) (74 atoms): 26 s on 8 vCPUs (AMD EPYC).", "search for the step's paths with the learned potential PET-MAD and D3(BJ), 2 runs (87 atoms): 3,344 to 7,447 s each on 16 vCPUs (AMD EPYC, Intel Xeon).", "r²SCAN+rVV10 relaxation in our DFT code, with the learned potential PET-MAD choosing the steps, 10 runs (74 to 87 atoms): 59 to 256 s each on 16 vCPUs (AMD EPYC, Intel Xeon).", "r²SCAN+rVV10 single point in our DFT code, with a search for lower electronic states, 17 runs (74 to 87 atoms): 133 to 974 s each on 16 vCPUs (AMD EPYC, AMD EPYC 9755, Intel Xeon, Intel Xeon 6975P-C).", "r²SCAN+rVV10 relaxation of a molecule in our DFT code, with the learned potential PET-MAD choosing the steps (13 atoms): 40 s on 8 vCPUs (AMD EPYC).", "r²SCAN+rVV10 single point of a molecule in our DFT code, with a search for lower electronic states (13 atoms): 23 s on 8 vCPUs (AMD EPYC).", "r²SCAN+rVV10 search for saddles and their ends in our DFT code, with the learned potential PET-MAD choosing the steps, 3 runs (87 atoms): 1,423 to 31,130 s each on 16 vCPUs (Intel Xeon).", "rev-vdW-DF2 single point of a molecule in our DFT code, with a search for lower electronic states (13 atoms): 28 s on 8 vCPUs (Intel Xeon).", "RPBE single point of a molecule in our DFT code, with a search for lower electronic states (13 atoms): 28 s on 8 vCPUs (Intel Xeon).", "HSE06-D3(BJ) single point of a molecule in our DFT code, with a search for lower electronic states (13 atoms): 36 s on 8 vCPUs (Intel Xeon).", "rev-vdW-DF2 single point in our DFT code, with a search for lower electronic states, 3 runs (74 to 87 atoms): 109 to 289 s each on 16 vCPUs (AMD EPYC, Intel Xeon).", "RPBE single point in our DFT code, with a search for lower electronic states, 3 runs (74 to 87 atoms): 70 to 184 s each on 16 vCPUs (AMD EPYC, Intel Xeon).", "HSE06-D3(BJ) single point in our DFT code, with a search for lower electronic states (74 atoms): 862 s on 16 vCPUs (AMD EPYC).", "rev-vdW-DF2 single points on 2 structures in our DFT code, with a search for lower electronic states (87 atoms): 636 s on 16 vCPUs (AMD EPYC 9755).", "RPBE single points on 2 structures in our DFT code, with a search for lower electronic states (87 atoms): 522 s on 16 vCPUs (AMD EPYC 9755).", "HSE06-D3(BJ) single points on 2 structures in our DFT code, with a search for lower electronic states (87 atoms): 2,418 s on 32 vCPUs (Intel Xeon).", "r²SCAN+rVV10 force constants by finite differences in our DFT code, 5 runs (74 to 87 atoms): 1,008 to 13,251 s each on 16 vCPUs (Intel Xeon, Intel Xeon 6975P-C).", "r²SCAN+rVV10 force constants by finite differences in our DFT code (13 atoms): 322 s on 8 vCPUs (Intel Xeon).", "search for the lowest product with the learned potential PET-MAD and D3(BJ) (87 atoms): 240 s on 16 vCPUs (Intel Xeon).", "ωB97M-V single point of a molecule in our DFT code, with a search for lower electronic states (13 atoms): 76 s on 8 vCPUs (Intel Xeon).", "ωB97M-V single point in our DFT code, with a search for lower electronic states, 3 runs (74 to 87 atoms): 64 to 69 s each on one H100.", "HSE06-D3(BJ) single point in our DFT code, with a search for lower electronic states, 2 runs (87 atoms): 25 s each on one H100."]}